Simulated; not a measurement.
{"formula": "PbThI6", "space_group": "P-31c", "property": "effective masses", "method": {"name": "r²SCAN+rVV10 without spin–orbit coupling or phonons, as the bare bands' conductivity masses, averaged over each edge's carriers at 300 K", "program": "The DFT code and BoltzTraP2 26.3.1", "known_error": "We have no test on the bands of thorium, whose masses depend strongly on the functional."}, "notes": ["A carrier's mass is the harmonic mean over directions.", "The distance to the next band is the least at one k-point, among the states within 0.1 eV of the edge.", "A density-of-states mass gives the effective density of states at 300 K, and can lie under the conductivity mass where a band isn't parabolic.", "In reality an actinide's 5f bands are much changed by spin–orbit coupling and by correlation, which are left out, so the figures for any edge that is made of them are only a rough guide.", "The remaining notes are on the crystal's structure and ground state.", "A real form can lie above another if it is made at high pressure or temperature. DFT can also misrank two forms, as r²SCAN puts rutile above anatase, and hcp Co above bcc.", "Without spin–orbit coupling, the gap in r²SCAN+rVV10 of a halide of Tl or Pb is typically about 10% too narrow.", "With spin–orbit coupling a gap in r²SCAN+rVV10 is usually too narrow, so it needn't be nearer the real one than the gap without."], "caution": "The crystal's structure or ground state is in some doubt; see the notes after the results.", "structure": {"cell": {"a": 7.624, "c": 14.1}, "sites": [["Pb", "2b", 0, 0, 0], ["Th", "2c", "1/3", "2/3", 0.25], ["I", "12i", -0.0087, 0.3456, 0.1267]], "relaxed_in": "r²SCAN+rVV10", "starting_structure": "a calculated one from the Materials Project"}, "values": {"electron_mass_mₑ": 0.96, "electron_masses_by_direction_mₑ": {"in the ab plane": 1.2, "along c": 0.71}, "electron_density_of_states_mass_mₑ": 2.1, "effective_density_of_conduction_states_at_300_K_per_cm3": 7.8e+19, "conduction_bottom_at": "M", "distance_to_the_next_conduction_band_eV": 0.11, "hole_mass_mₑ": 0.67, "hole_masses_by_direction_mₑ": {"in the ab plane": 0.72, "along c": 0.58}, "hole_density_of_states_mass_mₑ": 0.6, "effective_density_of_valence_states_at_300_K_per_cm3": 1.2e+19, "valence_top_at": "Γ", "distance_to_the_next_valence_band_eV": 0.21}, "ground_state": {"method": "r²SCAN+rVV10", "program": "dft", "energy_above_hull_meV_per_atom": 49, "magnetic_order": "none"}, "notes_on_the_results": {"notes": ["The remaining notes are on the crystal's structure and ground state.", "The crystal lies 49 meV per atom above another structure of this formula, one from our own calculations in space group P2_1/m."]}, "run_times": {"this_property": ["r²SCAN+rVV10 single point with band energies, 6 runs (16 atoms, 18 k-points): from 11 s (bands at 12 k-points) to 76 s (bands at 320 k-points) on 16 vCPUs (AMD EPYC), summing to 4.2 min.", "BoltzTraP2, band interpolation and Boltzmann transport (16 atoms, 14 bands, 360 irreducible k-points): 7 s on 4 vCPUs (AMD EPYC).", "Together these used 68 vCPU-minutes."]}}